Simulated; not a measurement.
{"formula": "Cu3Zn2", "space_group": "C2/m", "property": "relaxed structure and formation energy", "method": {"name": "r²SCAN", "program": "dft", "known_error": "On alloys and other crystals with few anions or none in our tests, it missed measured formation enthalpies by 0.05 eV per atom and volumes by 1.5% on average. Its competing phases and elements may have used any of our builds. Put on one zero, their energies agreed within 0.13 meV per atom in nine of ten, but about one magnetic run in fifty ended in another state."}, "notes": ["A learned potential took the relaxation's first steps, and DFT finished it. No distortion of lower symmetry was looked for, except any that an order of spins or orbitals brings, so the crystal may be unstable against one.", "The hull is built from a list of measured and predicted phases of these elements, in the same method. Most of those were relaxed by a learned potential and then loosely by DFT, which in a few left the potential's cell as it was.", "In our tests the cohesive energies of 22 transition metals missed by 0.4 eV per atom on average, and a compound carries its elements' errors in proportion.", "The states at the Fermi level are averaged over about 0.1 eV.", "A label such as Cu1 counts that element's sites, in the structure's order.", "The formation energy is relative to fcc Cu and hcp Zn."], "structure": {"cell": {"a": 7.982, "b": 3.676, "c": 5.64, "beta": 132.31}, "sites": [["Cu", "2a", 0, 0, 0], ["Cu", "4i", 0.2018, 0, 0.6021], ["Zn", "4i", 0.4055, 0, 0.2034]], "relaxed_in": "r²SCAN", "before_relaxation": {"source": "a calculated one from the Alexandria database", "space_group": "C2/m", "cell": {"a": 8.04, "b": 3.778, "c": 5.673, "beta": 131.98}, "sites": [["Cu", "2a", 0, 0, 0], ["Cu", "4i", 0.2011, 0, 0.601], ["Zn", "4i", 0.4051, 0, 0.2027]]}}, "values": {"formation_energy_eV_per_atom": -0.089, "energy_above_hull_meV_per_atom": 8, "cohesive_energy_eV_per_atom": 3.01, "band_gap_eV": 0.0, "states_at_fermi_level_per_eV_per_atom": 0.25, "unenhanced_sommerfeld_coefficient_mJ_per_K2_per_mol_of_atoms": 0.59, "density_g_per_cm3": 8.72, "volume_Å3_per_atom": 12.24, "magnetic_order": "none", "dimensions_of_bonding": 3, "is_polar": false, "nearest_neighbours_Å": {"Cu–Zn": 2.53}, "neighbours": {"Cu1": "6 Zn (4 at 2.54 and 2 at 2.61 Å) and 6 Cu (2 at 2.60 and 4 at 2.62 Å) [cuboctahedron]", "Cu2": "6 Zn at 2.53 to 2.62 Å and 6 Cu at 2.55 to 2.62 Å [cuboctahedron]", "Zn": "9 Cu at 2.53 to 2.62 Å and 3 Zn (1 at 2.58 and 2 at 2.67 Å) [cuboctahedron]"}, "lowest_mixture_of_other_formulas": [{"formula": "Cu3Zn", "space_group": "Pm-3m", "share_of_atoms": 0.59, "formation_energy_eV_per_atom": -0.076, "structure_is_by_analogy": true}, {"formula": "Cu5Zn8", "space_group": "I-43m", "share_of_atoms": 0.41, "formation_energy_eV_per_atom": -0.126, "structure_is_from": "the Materials Project"}], "energy_above_that_mixture_meV_per_atom": 8}, "notes_on_the_results": {"notes": ["Another structure of this formula, one from Alexandria in space group Fdd2, lies 9 meV per atom above the crystal.", "No lower state came from starting with parallel spins."]}, "run_times": {"relaxation_and_ground_state": ["The learned potential PET-MAD, first guess at the structure, which DFT may not use (5 atoms): 10 s on 4 vCPUs (AMD EPYC).", "r²SCAN single point, 5 runs (5 atoms): from 10 s (144 k-points, spin-polarised) to 25 s (1,440 k-points) on 4 vCPUs (AMD EPYC), summing to 83 s.", "r²SCAN relaxation, 2 runs (5 atoms): 13 s (640 k-points, 11 steps) and 15 s (1,440 k-points, 6 steps) on 16 vCPUs (AMD EPYC).", "r²SCAN single point with band energies (5 atoms, 768 k-points, bands at 933 k-points): 10 s on 16 vCPUs (AMD EPYC).", "Together these used 16 vCPU-minutes."]}}